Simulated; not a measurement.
{"formula": "Ru2NbGe", "space_group": "I4/mmm", "property": "electron–phonon coupling and superconductivity", "method": {"name": "An attempt at harmonic phonons and their coupling to the electrons by linear response in r²SCAN, without spin–orbit coupling", "program": "dft", "known_error": "In our tests, several metals that have been made had an imaginary phonon in PBEsol, and of the 48 that didn't, three had one in r²SCAN."}, "values": {"electron_phonon_coupling_lambda": null, "superconducting_temperature_K": null}, "structure": {"cell": {"a": 4.153, "c": 6.812}, "sites": [["Ru", "4d", 0, 0.5, 0.25], ["Nb", "2a", 0, 0, 0], ["Ge", "2b", 0, 0, 0.5]], "relaxed_in": "r²SCAN", "starting_structure": "a calculated one from the Open Quantum Materials Database"}, "ground_state": {"method": "r²SCAN", "program": "dft", "energy_above_hull_meV_per_atom": 40, "magnetic_order": "none"}, "notes_on_the_results": {"notes": ["No value is given. In r²SCAN it has an imaginary harmonic phonon, of 6.5i meV at q = (0.33, 0.33, 0.67) in the reciprocal axes of the cell that is given. The crystal may distort, or be held by its atoms' own motion, or the functional may be wrong. In that phonon, Ru has 67% of the atoms' mean square displacement, Nb 19% and Ge 13%. That displacement is 75% along c and 25% in the plane of a and b. Of the mean square motion between Ru and its nearest neighbours (Ru, Nb and Ge), 10% is along the bonds and the rest across them."]}, "run_times": {"this_property": ["r²SCAN single point (4 atoms, 144 k-points): 4 s on 4 vCPUs (Intel Xeon).", "r²SCAN relaxation (4 atoms, 9×9×9 k-mesh, 3 steps): 10 s on 4 vCPUs (Intel Xeon).", "r²SCAN relaxation (4 atoms, 3,888 k-points, 3 steps): 8 s on 16 vCPUs (Intel Xeon).", "r²SCAN DFPT electron–phonon coupling with its ground state, Boltzmann resistivity and Eliashberg equations, stopped early after an imaginary phonon (4 atoms, 9×9×9 k-mesh, 3×3×3 q-mesh): 76 s on 16 vCPUs (Intel Xeon).", "Together these used 23 vCPU-minutes."]}}